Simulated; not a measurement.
{"step": "Ir(Me-amd)(CO)2* → Ir(Me-amd)(CO)* + CO*", "covered_by": "Si*, 12 in the cell, or 7.4 a nm²", "abbreviations": {"Me-amd": "N,N'-dimethylacetamidinate, C4H9N2"}, "face": "Ir(111)", "about": "Part of a network of reactions for the thermal atomic layer deposition of Ir on itself. The slab was cut from the crystal at rev-vdW-DF2's lattice (a = 3.859 Å), and is 11.1 Å thick, with its lowest 67% of atoms held. In rev-vdW-DF2's tests of this slab with Cl, CO and an adatom, a finer k-mesh than the energies' moved an energy of adsorption by up to 0.02 eV (1.0%), a wider cell (where the site was the same) by 0.05 eV (2.3%), and more held layers by 0.06 eV (2.9%), where the percentages are of those energies' mean size.", "method": "Plane-wave PAW DFT in our DFT code. rev-vdW-DF2 made the structures and vibrations, from starts that learned potentials proposed, and r²SCAN+rVV10, optB88-vdW and RPBE are single points on those structures. optB88-vdW is close kin to rev-vdW-DF2, so their agreement shows little. RPBE has no dispersion, so it binds large fragments too weakly, to the slab and to each other. A star marks what is adsorbed. Energies are electronic, with no zero-point energy unless they say so. PET-MAD ran with D3 dispersion. The slab is Ir150, with its lowest 100 atoms held, in a cell of 1.61 nm² by 32.5 Å, with a dipole correction. Its k-mesh is 2×2 shifted for structures and 3×3 shifted for energies, which are extrapolated from a Gaussian smearing of 0.2 eV. Each energy had a search for lower electronic states. rev-vdW-DF2's also tested for a magnet, and the other methods have spin only where it found one. In a bond or a structure the slab's atoms are marked (s) and the layer's (l), and z is from the slab's highest atom under the layer alone. Atoms count as bonded within 1.22 times the sum of their covalent radii plus 0.1 Å, and hollows of different stacking aren't told apart. Wavenumbers are with the slab held still, so by the reduced mass the stretch of a bond to one of its atoms is too low, by up to about half where that atom is much the lighter. The layer is held still too, so the stretch of a heavy atom's bond to one of its light atoms can be several times too low. The layer serves as the surface. Its atoms stay near their places in the lowest arrangement found in which all touch the slab, and none of the slab's moves by over about 1.8 Å. Each energy is taken against that layer alone. Whatever the equation names is added to the whole layer. Whether such a layer would form, or last at a process's temperature, isn't tested here. Each reactant and product is at its lowest found, in a cell of its own with the whole layer.", "the_layer_alone_in_rev-vdW-DF2": {"copies_by_their_bonds": {"Si to 3 Ir": 12}, "contacts_of_bonding_length_between_copies": {"Si–Si": 10}}, "search": "The learned potential PET-MAD began 18 scans and 40 guesses with the bonds half made, and refined the lowest. Another search began from a low pose of Ir(Me-amd)(CO)2* that DFT had relaxed. DFT tried only the lowest few paths, and a lower one may exist. Moves between sites are taken to be faster than the step.", "known_errors": ["Against 15 barriers of small molecules on Ru, Rh, Ir and NiAl, derived from measurements (three are those of functionals that match molecular beams, one of them RPBE), the mean absolute error was 0.41 eV (46% of the mean size) in rev-vdW-DF2, 0.50 (55%) in r²SCAN+rVV10, 0.35 (39%) in optB88-vdW and 0.16 (18%) in RPBE. On average rev-vdW-DF2 put the 7 from the gas 0.56 eV (77%) too low, the 5 splittings on the surface 0.29 eV (31%) too low and the 3 recombinations 0.28 eV (22%) too high. In rev-vdW-DF2, 29 differences between them of over 0.2 eV (0.87 on average) were 58% off, and 86% had the right sign. So rev-vdW-DF2 missed our pass mark (0.2 eV and 25%, with differences under 50% off and 85% right in sign). RPBE met it. Trends between faces are barely tested. No measured case had a halogen, a precursor or a large ligand, or was on Mo or a silicide.", "In all 26 whole reactions that were checked against tabulated enthalpies (of metal halides, carbonyls and RuO₄), all four methods put the way from the gaseous precursor to the film too far uphill, by a mean 1.6 to 1.9 eV a molecule (47% to 57% of the mean size). Their spread doesn't show this error, and how it's shared among the steps is unknown.", "That check is of clean faces. Among spectators only two values were checked, water's binding among O on Ru and CO's barrier to burning among O on Rh (with 0.44 of a layer, against the measured 0.5), and the mean absolute error was 0.18 eV (20% of the mean size) in rev-vdW-DF2, 0.33 (37%) in r²SCAN+rVV10, 0.18 (21%) in optB88-vdW and 0.27 (30%) in RPBE. These are too few for a pass.", "A lower arrangement may exist. A fragment that is no step's reactant has seldom had such a start.", "Of 161 random states and tops on covered faces, a search twice as long from another seed found one lower by over 0.1 eV for 29 (18%), by 1.12 eV at most, and only a higher one for 25. It found one for 1 of the 2 that had none.", "In 14 random cases with no spin in the narrower cells, VASP's r²SCAN+rVV10 gave the saddles' heights over their two ends within 0.008 eV of this program's on average (1.0% of their mean size), and 0.04 eV at worst."], "outcome": "The top is a saddle that was converged on DFT's forces, with a negative curvature along its mode. DFT relaxations from its two sides gave the structures before and after it. Those could stop at 0.05 eV/Å, so either may be a shelf and no true minimum.", "top_above_the_reactants_eV": {"covered": {"rev-vdW-DF2": 0.46, "r²SCAN+rVV10": 0.45, "optB88-vdW": 0.44, "RPBE": 0.36, "range": "0.10 eV, 23% of their mean size (0.02 eV without RPBE)"}, "clean": {"rev-vdW-DF2": 0.07, "r²SCAN+rVV10": -0.04, "optB88-vdW": 0.14, "RPBE": 0.82}}, "top_above_the_free_molecule_eV": {"covered": {"rev-vdW-DF2": -2.69, "r²SCAN+rVV10": -3.4, "optB88-vdW": -2.56, "RPBE": -0.7, "range": "2.70 eV, 116% of their mean size (0.84 eV without RPBE)", "signs": "agree"}, "clean": {"rev-vdW-DF2": -3.32, "r²SCAN+rVV10": -4.0, "optB88-vdW": -3.21, "RPBE": -0.64}}, "rise_of_the_top_from_the_clean_face_eV": {"rev-vdW-DF2": 0.64, "r²SCAN+rVV10": 0.6, "optB88-vdW": 0.65, "RPBE": -0.06, "range": "0.71 eV, 146% of their mean size (0.05 eV without RPBE)", "signs": "differ, but only by RPBE's"}, "rates": {"about": "By transition-state theory, at kT/h over the highest in free energy of the top and the two sides, with no tunnelling, diffusion or count of equivalent paths. Where two fragments meet, a constant is per site, and is to be multiplied by both coverages. The adsorbate's atoms vibrate harmonically on a rigid slab, with imaginary modes and those under 50 cm⁻¹ raised to that, which understates the entropy of what is loosely bound. They leave out the layer's own vibrations and the entropy of its arrangements. The products apart have no energy here, so no rise to them is counted.", "°C": [200, 300, 400], "forward": {"rev-vdW-DF2_zero_point_change_to_the_top_eV": -0.04, "rev-vdW-DF2_prefactor_over_the_top_at_300_°C_per_s": "1.7e+13", "log10_rate_constant_per_s": {"rev-vdW-DF2": [8.7, 9.5, 10.1], "r²SCAN+rVV10": [8.8, 9.6, 10.2], "optB88-vdW": [8.9, 9.7, 10.3], "RPBE": [9.7, 10.4, 10.8], "range": [1.0, 0.9, 0.7], "range_without_RPBE": [0.2, 0.2, 0.2]}}, "from_the_gas": {"about": "Of an ideal gas that is trapped at every collision, and then either leaves or takes this step, on 15 sites a nm².", "collisions_per_site_and_s_at_10_Pa": [4400.0, 4000.0, 3700.0], "log10_chance_per_collision": {"rev-vdW-DF2": [0.0, 0.0, 0.0], "r²SCAN+rVV10": [0.0, 0.0, 0.0], "optB88-vdW": [0.0, 0.0, 0.0], "RPBE": [-1.0, -2.1, -2.9], "range": [1.0, 2.1, 2.9], "range_without_RPBE": [0.0, 0.0, 0.0]}}}, "in_rev-vdW-DF2": {"apart": {"Ir(Me-amd)(CO)2*": "Ir to 3 Ir and 4 Si; N to 1 Si; C to 1 Si (×2)"}, "along_the_path": {"before": {"eV_against_the_top_on_the_structures_mesh": -0.45, "parting_Ir1–C19_Å": 2.07, "bonded": "Ir to 3 Ir and 4 Si; N to 1 Si; C to 1 Si (×2)"}, "top": {"eV_against_the_top_on_the_structures_mesh": 0.0, "parting_Ir1–C19_Å": 3.0, "bonded": "Ir to 3 Ir and 4 Si; N to 1 Si; C to 1 Si (×2)"}, "after": {"eV_against_the_top_on_the_structures_mesh": -0.31, "parting_Ir1–C19_Å": 3.46, "bonded": "Ir to 3 Ir and 2 Si; N to 1 Si; C to 1 Si"}}, "at_the_top": {"bonds_to_the_slab_Å": {"Ir1–Si(l)": [2.5, 2.59, 2.88, 2.96], "Ir1–Ir(s)": [2.75, 2.81, 2.88], "N6–Si(l)": [1.79], "C17–Si(l)": [2.09], "C19–Si(l)": [1.82]}, "own_bonds_Å": {"C2–N6": 1.47, "N6–C7": 1.36, "C7–C8": 1.5, "Ir1–N12": 2.1, "C7–N12": 1.32, "N12–C13": 1.47, "Ir1–C17": 1.98, "C17–O18": 1.19, "C19–O20": 1.16}, "bader_charge_e": -1.74, "bader_charges_e": {"Ir1": -0.02, "C2": 0.31, "N6": -1.44, "C7": 1.02, "C8": 0.02, "N12": -1.07, "C13": 0.33, "C17": 0.52, "O18": -1.09, "C19": 0.45, "O20": -1.04}, "work_function_eV": {"the_layer_alone": 5.2, "with_it": 4.33}, "wavenumbers_cm-1": "36i 46 53 60 75 84 92 104 112 134 156 176 201 208 250 261 281 286 292 317 356 387 407 431 471 487 532 566 652 836 976 1006 1027 1081 1093 1120 1142 1171 1342 1363 1387 1411 1415 1430 1436 1445 1457 1468 1536 1741 1910 2927 2942 2948 2994 3006 3017 3037 3064 3082", "structure_Å": "Ir1 0.00 0.00 2.27; C2 4.35 0.36 3.85; H3 4.41 1.24 4.52; H4 4.89 0.61 2.92; H5 4.85 -0.50 4.31; N6 2.96 0.07 3.50; C7 2.08 -0.38 4.44; C8 2.61 -0.67 5.81; H9 3.07 -1.67 5.84; H10 1.82 -0.63 6.57; H11 3.38 0.06 6.09; N12 0.81 -0.57 4.12; C13 -0.07 -1.18 5.13; H14 -0.35 -0.45 5.90; H15 -0.98 -1.53 4.64; H16 0.42 -2.05 5.60; C17 -1.55 0.70 3.29; O18 -1.80 1.25 4.31; C19 1.18 2.49 3.46; O20 1.19 2.54 4.62; Ir(s) -1.40 -0.63 -0.01; Ir(s) 1.29 -0.71 -0.12; Ir(s) -0.12 1.67 -0.06; Si(l) 1.19 2.55 1.64; Si(l) -1.19 -2.26 1.80; Si(l) -2.90 0.25 1.76; Si(l) 2.45 0.12 1.78"}}, "notes": ["Ir(Me-amd)(CO)2* is bound differently on the clean face (Ir to 3 Ir; C to 1 Ir (×2)), so the two faces' values are of unlike states.", "The two faces' tops are bound in unlike ways, so their difference includes a change of path.", "Where a top lies below the reactants or the products, the barrier is only the rise to the higher of those."], "run_times": ["a search for a fragment's layers with the learned potential PET-MAD (179 atoms): 1,794 s on 16 vCPUs (AMD EPYC).", "anneals by molecular dynamics, and relaxations with a learned potential, and not DFT (162 atoms): 103 s on one shared H100.", "relaxations with a learned potential, and not DFT (162 atoms): 1 s on one shared H100.", "rev-vdW-DF2 relaxation of a slab in our DFT code, 4 runs (162 atoms): 174 to 242 s each on 16 vCPUs (AMD EPYC, Intel Xeon).", "a run of our DFT code that needed more memory, 3 runs (162 to 182 atoms): 248 to 448 s each on 16 vCPUs (AMD EPYC, Intel Xeon).", "rev-vdW-DF2 single point on a slab in our DFT code, with a search for lower electronic states, 3 runs (162 to 182 atoms): 1,239 to 2,116 s each on 32 vCPUs (AMD EPYC, Intel Xeon).", "a search for a fragment's poses with the learned potential PET-MAD (182 atoms): 5,102 s on 16 vCPUs (AMD EPYC).", "a search for a step's saddles with the learned potential PET-MAD, 2 runs (182 atoms): 2,412 to 2,963 s each on 16 vCPUs (AMD EPYC, Intel Xeon).", "rev-vdW-DF2 search for a saddle and its ends in our DFT code, with the learned potential PET-MAD choosing the steps, 2 runs (182 atoms): 3,727 to 13,731 s each on 16 vCPUs (AMD EPYC, Intel Xeon).", "r²SCAN+rVV10 single point on a slab in our DFT code, with a search for lower electronic states, 2 runs (162 to 182 atoms): 1,117 to 1,226 s each on 16 vCPUs (AMD EPYC).", "optB88-vdW single point on a slab in our DFT code, with a search for lower electronic states, 2 runs (162 to 182 atoms): 220 to 340 s each on 16 vCPUs (AMD EPYC).", "RPBE single point on a slab in our DFT code, with a search for lower electronic states, 2 runs (162 to 182 atoms): 207 to 375 s each on 16 vCPUs (AMD EPYC, Intel Xeon).", "rev-vdW-DF2 single point on a slab in our DFT code, with a search for lower electronic states (162 atoms): 241 s on 16 vCPUs (Intel Xeon).", "rev-vdW-DF2 force constants of an adsorbate by finite differences in our DFT code, 4 runs (182 atoms): 1,945 to 2,580 s each on 16 vCPUs (AMD EPYC, Intel Xeon)."]}